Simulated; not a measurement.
{"formula": "TaI2Br2", "space_group": "Immm", "property": "Bader charges", "method": {"name": "r²SCAN+rVV10, with Bader's analysis of the density", "program": "our DFT code", "known_error": "In our tests on over 100 crystals, our DFT code's and VASP's mean charges of an element differed by 0.01 e in the median, and by about 0.3 e at most, in perchlorates, where our DFT code's match a calculation with all the electrons."}, "notes": ["Sites are numbered by element in the order of the structure's list, and are given only where an element's atoms differ by 0.05 e or more.", "A Bader charge is not an oxidation state: in a salt it's usually smaller, and in an alloy it also counts how the atoms share the space.", "Our own script averages the atoms' charges, and gives any maximum of the density on a bond between two like atoms of a non-metal or metalloid to those atoms.", "The values leave out spin–orbit coupling.", "The remaining notes are on the crystal's structure and ground state.", "The gap of a halide in r²SCAN+rVV10 is typically 25 to 35% too narrow, by our tests."], "structure": {"cell": {"a": 7.551, "b": 8.547, "c": 10.094}, "sites": [["Ta", "4e", 0.209, 0, 0], ["I", "4i", 0, 0, 0.2232], ["I", "4j", 0.5, 0, 0.1891], ["Br", "8n", 0.2371, 0.2879, 0]], "relaxed_in": "r²SCAN+rVV10", "starting_structure": "a calculated one, made by putting other elements into a structure from the Materials Project or the Crystallography Open Database and relaxing it with the learned potential PET-OMat"}, "values": {"mean_charges_e": {"Ta": 1.77, "I": -0.37, "Br": -0.51}, "charges_of_unlike_sites_e": {"I1": -0.33, "I2": -0.42}, "mean_basin_volumes_Å3": {"Ta": 14.3, "I": 39.8, "Br": 34.4}}, "ground_state": {"method": "r²SCAN+rVV10", "program": "our DFT code", "energy_above_hull_meV_per_atom": 0, "magnetic_order": "none"}, "run_times": {"this_property": ["Our DFT code, r²SCAN+rVV10 single point with Bader charges (10 atoms, 5×5×5 k-mesh): 29 s on 4 vCPUs (Intel Xeon)."]}}